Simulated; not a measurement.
{"formula": "In4Ga2Bi3", "space_group": "P-1", "property": "plasma frequency and Fermi velocity", "method": {"name": "r²SCAN+rVV10", "program": "The DFT code and BoltzTraP2 26.3.1", "known_error": "In our tests on 28 metals, its plasma frequencies missed the measured ones by 13% in the median and were mostly too high, most of all in the magnets Fe and FeSn, at 1.7 and 2.6 times the measured."}, "notes": ["The sums over the Fermi surface are at 300 K, without spin–orbit coupling. The plasma frequency is Drude's, unscreened. All electrons are taken to have one mean free path λ, which isn't calculated. Correlations that make electrons heavier are left out."], "caution": "Some of these results are doubtful; see the notes after them.", "values": {"plasma_frequency_eV": 5.76, "rms_fermi_velocity_1e5_m_per_s": 9.81, "resistivity_times_mean_free_path_1e-16_ohm_m2": 15.5, "lowest_plasma_frequency_eV": 4.81, "highest_plasma_frequency_eV": 6.38, "resistivity_times_mean_free_path_along_best_axis_1e-16_ohm_m2": 13.0, "resistivity_times_mean_free_path_along_worst_axis_1e-16_ohm_m2": 20.1}, "structure": {"cell": {"a": 5.322, "b": 6.821, "c": 7.567, "alpha": 70.81, "beta": 70.34, "gamma": 90.07}, "sites": [["In", "2i", 0.2326, 0.3198, 0.542], ["In", "2i", 0.4483, 0.6724, 0.1053], ["Ga", "2i", 0.3553, 0.0125, 0.2973], ["Bi", "1a", 0, 0, 0], ["Bi", "2i", 0.1459, 0.7121, 0.7057]], "relaxed_in": "r²SCAN+rVV10", "starting_structure": "a calculated one from the Alexandria database"}, "ground_state": {"method": "r²SCAN+rVV10", "program": "dft", "energy_above_hull_meV_per_atom": 116, "magnetic_order": "none"}, "notes_on_the_results": {"notes": ["The plasma frequency is 6.38 eV at 21° from [011], 5.98 at 3° from a and 4.81 at 16° from the normal to the ac plane, with a root mean square of 5.76. On their own k-mesh, these sums have 0.36 states per eV and atom at the Fermi level.", "The resistivity times λ is 13.0 × 10⁻¹⁶ Ω m² at 24° from [1−1−1], 14.9 at 3° from a and 20.1 at 14° from the normal to the ac plane, with a harmonic mean of 15.5.", "A check of the slopes at some points suggests that the interpolation makes the plasma frequency about 3% too low."]}, "run_times": {"this_property": ["r²SCAN+rVV10 single point with band energies, 14 runs (9 atoms, 200 k-points): from 12 s (bands at 320 k-points) to 58 s (bands at 2,079 k-points) on 16 vCPUs (AMD EPYC), summing to 8.4 min.", "BoltzTraP2, band interpolation and Boltzmann transport, 3 runs (9 atoms, 6 bands): from 8 s (170 irreducible k-points) to 16 s (1,262 irreducible k-points) on 4 vCPUs (AMD EPYC), summing to 35 s.", "BoltzTraP2, band interpolation and Boltzmann transport, 2 runs (9 atoms, 6 bands): 37 s (3,537 irreducible k-points) and 6.1 min (10,396 irreducible k-points) on 32 vCPUs (AMD EPYC).", "Together these used 5.9 vCPU-hours."]}}